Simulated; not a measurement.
{"formula": "CsCl", "space_group": "Pm-3m", "property": "the optical frequencies, with the atoms that move in each", "method": {"name": "lattice dynamics at Γ, starting from the crystal as relaxed in revPBE", "program": "our DFT code", "run_in": "revPBE", "as_run": ["Our DFT code calculated the vibrations at Γ by perturbation theory in revPBE, for the relaxed crystal."], "in_general": "The harmonic frequencies at the zone centre of the primitive cell are calculated in the ground state's own method and magnetic order, for a metal or an insulator. They leave out the longitudinal shift, anharmonicity and the rest of the zone, so they can't show that a crystal is stable. Against 15 or more crystals' measurements, r²SCAN's and HSE06's highest frequency was typically 2 or 3% off, more if soft. Our DFT code gives the force constants, or VASP the forces on displaced atoms, from which our own scripts take them. The scripts impose the crystal's symmetry and the acoustic sum rule, and find the modes."}, "notes": ["Our DFT code calculated the vibrations at Γ by perturbation theory in revPBE, for the relaxed crystal."], "structure": {"cell": {"a": 4.346}, "sites": [["Cs", "1a", 0, 0, 0], ["Cl", "1b", 0.5, 0.5, 0.5]], "relaxed_in": "revPBE", "starting_structure": "a measured one from the Crystallography Open Database"}, "values": {"lowest_optical_vibration_at_Γ_in_cm⁻¹": 52, "highest_vibration_at_Γ_without_the_longitudinal_shift_in_cm⁻¹": 52}, "notes_on_the_results": {"notes": ["Optical vibrations at Γ in cm⁻¹: 52 (×3). Its kinetic energy is 79% Cl and 21% Cs. In a polar crystal these are the transverse frequencies.", "Each element's frequency in cm⁻¹, if one of its atoms moved in every primitive cell, all in step, with the other atoms held, as a root mean square over sites and directions: Cs 24 and Cl 46. The root mean square of all the frequencies at Γ, with the three acoustic ones as zero, is 37 cm⁻¹."]}, "run_times": {"this_calculation": ["Our DFT code, revPBE DFPT Γ-point phonons with their ground state (2 atoms, 108 k-points): 2 s on 4 vCPUs (Intel Xeon)."]}}